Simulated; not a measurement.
{"formula": "Sm2ErYP4", "space_group": "P2/m", "property": "pair of antisites", "of": {"defect": "Er and Y on each other's sites", "charge": 0}, "method": {"name": "r²SCAN supercell, relaxed in a fixed cell", "program": "our DFT code", "known_error": "It wasn't checked against measurement; in our tests larger cells changed it by up to 0.52 eV, and may change it by more where the two atoms aren't neighbours or leave their sites."}, "notes": ["Two nearby atoms of unlike elements, from among Er, Sm and Y, were exchanged in a supercell of 48 atoms that repeats every 10.7 Å, and all atoms were relaxed in the fixed cell.", "An element's sites are numbered in the order in which the structure lists them.", "The remaining notes are on the crystal's structure and ground state.", "Sm and Er are calculated as trivalent, with their 4f electrons held in the core, so those moments and levels are left out. Their PAW files are pslibrary's, regenerated with an added f projector that was set by agreement with VASP."], "values": {"energy_to_exchange_two_nearby_atoms_eV": 0.0}, "structure": {"cell": {"a": 7.015, "b": 4.051, "c": 7.016, "beta": 109.48}, "sites": [["Sm", "1a", 0, 0, 0], ["Sm", "1f", 0, 0.5, 0.5], ["Er", "1e", 0.5, 0.5, 0], ["Y", "1g", 0.5, 0, 0.5], ["P", "2m", 0.2576, 0, 0.754], ["P", "2n", 0.2565, 0.5, 0.2507]], "relaxed_in": "r²SCAN", "starting_structure": "a calculated one from the Alexandria database"}, "ground_state": {"method": "r²SCAN", "program": "our DFT code", "energy_above_hull_meV_per_atom": 5, "magnetic_order_without_4f_moments": "none"}, "notes_on_the_results": {"notes": ["The cheapest pair is Er–Y (4.05 Å), whose exchange takes 0.00 eV.", "The mean distance to the atoms that were nearest to each site goes from 2.83 to 2.85 Å with Y on Er's site (6 P) and from 2.84 to 2.83 Å with Er on Y's site (6 P).", "A learned potential (PET-OMat) gave DFT its first guesses, and found no other low minimum by pushing the atoms around this pair, leaving aside any in which it goes back. Also relaxed: Sm1–Y (4.05 Å), 0.04 eV higher; Er–Sm1 (4.05 Å), 0.05 eV higher; Sm2–Y (4.05 Å), 0.06 eV higher; Er–Sm2 (4.05 Å), 0.08 eV higher."]}, "run_times": {"this_property": ["The learned potential PET-OMat, relaxations of a supercell with an antisite pair (48 atoms, 5 defect positions): 15 s on 16 vCPUs (Intel Xeon).", "Our DFT code, r²SCAN relaxation in a fixed cell, 6 runs (48 atoms, 18 k-points, 4 steps): 55 to 81 s each on 16 vCPUs (Intel Xeon), summing to 6.9 min.", "Our DFT code, r²SCAN single point, 6 runs: from 56 s (8 atoms, 864 k-points) to 8.0 min (48 atoms, 144 k-points) on 16 vCPUs (Intel Xeon), summing to 29 min.", "Our DFT code, r²SCAN single point (8 atoms, 108 k-points): 18 s on 4 vCPUs (Intel Xeon).", "Together these used 9.6 vCPU-hours.", "Its runs, timed or not, include those on the perfect crystal."]}}